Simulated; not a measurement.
{"material": "TiSi on diamond(110)", "family": "contacts to diamond", "design": {"semiconductor": "diamond", "face": "(110)", "contact": "TiSi", "termination": null}, "name": "TiSi on diamond(110)", "semiconductor": "diamond", "semiconductor_face": "(110)", "contact": "TiSi", "contact_structure": "FeB type", "contact_space_group": "Pnma", "spin": "none, so any magnetic order is left out", "terminating_element": null, "segregated_element": null, "method": "Periodic cells of alternating semiconductor and contact, each with two interfaces and its own orientation of the contact, which takes the strain. The learned potential PET-MAD chose each cell's endings and arrangement. Our DFT code then relaxed all but the semiconductor's middle in r²SCAN (PAW, 480 eV). A barrier joins r²SCAN's Fermi level to the bulk's HSE06 band edges through the electrostatic potential in that middle, with spin–orbit coupling in the valence edge. It and the interface energy are means of the cell's two interfaces. The interface energy is against the bulk semiconductor and the strained contact, whose strain energy is the learned potential's, at the chemical potentials given, which are in the middle of any range that is left free, and against the pure element for any added atoms. That with no reservoir has each cell at the potentials that favour it least, of those that the two crystals allow. A relaxation has settled once its forces are under 0.12 eV/Å and the next step promises under 0.03 eV, or once they are under 0.35 eV/Å and two steps have gained under 0.03 eV.", "check_against_measurements": {"summary": "This method failed its comparison with measurements on such contacts. Against published hole barriers of 38 contacts on bare or terminated diamond, it was 0.62 eV off (root mean square), and 0.31 eV too high on average. The difference between two contacts or terminations was 0.66 eV off, which ties with the 0.67 eV of predicting none. Compounds and interface energies are unchecked. That comparison came before terminated faces were made to keep their order, and a rerun of most of those cases was no better. The calculated gap is 5.30 eV, against a measured 5.47 (as quoted by Baumann and Nemanich, Journal of Applied Physics 83, 2072, 1998). So these values are this method's, and aren't known to be a real contact's.", "properties": {}}, "notes": ["with one cell, the barrier is that of the arrangement found, and another search could give a different one", "every interface is clean and at 0 K; the search lets the outer 3 to 4 Å of each crystal mix, which for a reactive metal can take up most or all of the contact, as that may be only 11 Å thick", "the search is short and can miss the lowest arrangement, and the barriers have no image lowering or band bending", "the k-mesh is shifted to leave out the zone's centre, so states at a band's very edge aren't sampled; a negative barrier means that the Fermi level lies in the band, and its size is rough", "VASP supplied the band edges' small steps from the k-mesh to the true extrema, and the spin–orbit shift"], "electron_barrier_eV": 4.16, "hole_barrier_eV": 1.13, "hse06_band_gap_eV": 5.3, "interface_energy_J_per_m2": 3.3, "interface_energy_with_no_reservoir_J_per_m2": 4.01, "values_are": "means over the cells", "cells_without_a_result": 0, "barrier_standard_error_eV": 0.14, "barrier_standard_error_is": "from the 0.14 eV by which such a contact's cells usually scatter", "chemical_potentials_against_the_elements_eV": {"C": 0.0, "Ti": -0.8, "Si": -0.8}, "cells": [{"contact_face": "(100)", "contact_strains_percent": [0.9, -2.0], "area_angstrom2": 35.9, "formula": "C112Si16Ti20", "electron_barrier_eV": 4.16, "hole_barrier_eV": 1.13, "interface_energy_J_per_m2": 3.3, "k_mesh": [6, 6, 1], "largest_force_eV_per_angstrom": 0.243, "relaxation_settled": true, "thickest_mixed_layer_angstrom": 0.0, "contact_atoms": 36, "contact_atoms_over_3.6_angstrom_from_the_semiconductors": 24, "structure_from_the_learned_potential": {"lattice_angstrom": [[5.035, 3.561, 0.0], [-5.035, 3.561, 0.0], [-1.271, -0.013, 33.128]], "species": ["Si", "Si", "Si", "Si", "Ti", "Ti", "Ti", "Ti", "C", "C", "C", "C", "C", "C", "C", "C", "C", "C", "C", "C", "C", "C", "C", "C", "C", "C", "C", "C", "C", "C", "C", "C", "C", "C", "C", "C", "C", "C", "C", "C", "C", "C", "C", "C", "C", "C", "C", "C", "C", "C", "C", "C", "C", "C", "C", "C", "C", "C", "C", "C", "C", "C", "C", "C", "C", "C", "C", "C", "C", "C", "C", "C", "C", "C", "C", "C", "C", "C", "C", "C", "C", "C", "C", "C", "C", "C", "C", "C", "C", "C", "C", "C", "C", "C", "C", "C", "C", "C", "C", "C", "C", "C", "C", "C", "C", "C", "C", "C", "C", "C", "C", "C", "C", "C", "C", "C", "C", "C", "C", "C", "Ti", "Ti", "Ti", "Ti", "Si", "Si", "Si", "Si", "Ti", "Ti", "Ti", "Ti", "Si", "Si", "Si", "Si", "Ti", "Ti", "Ti", "Ti", "Si", "Si", "Si", "Si", "Ti", "Ti", "Ti", "Ti"], "cartesian_positions_angstrom": [[0.207, 0.328, -10.56], [0.207, 3.889, -10.56], [-1.337, 5.619, -10.126], [-1.337, 2.059, -10.126], [1.298, 2.25, -8.903], [1.298, 5.81, -8.903], [3.793, 3.75, -8.334], [-1.243, 3.75, -8.333], [0.023, 2.639, -6.924], [0.023, 6.199, -6.927], [-2.516, 2.641, -6.918], [2.522, 2.642, -6.918], [-1.248, 1.806, -6.898], [-1.247, 5.365, -6.896], [1.274, 1.81, -6.879], [1.271, 5.367, -6.877], [-3.769, 4.445, -5.676], [1.264, 4.445, -5.67], [0.014, 3.576, -5.669], [-2.516, 3.577, -5.669], [0.016, 0.015, -5.675], [3.787, 4.448, -5.668], [-1.25, 4.448, -5.663], [2.519, 3.579, -5.667], [0.008, 6.239, -4.415], [0.007, 2.67, -4.414], [-2.512, 2.671, -4.413], [2.518, 2.673, -4.411], [1.264, 1.78, -4.4], [1.262, 5.347, -4.397], [-1.252, 5.348, -4.401], [-1.252, 1.78, -4.403], [-2.518, 3.561, -3.147], [1.259, 4.451, -3.147], [0.0, 0.0, -3.147], [-1.259, 4.451, -3.147], [0.0, 3.561, -3.147], [-1.259, 0.89, -3.147], [2.518, 3.561, -3.147], [1.259, 0.89, -3.147], [-1.259, 5.341, -1.888], [-2.518, 2.67, -1.888], [1.259, 1.78, -1.888], [0.0, 6.231, -1.888], [1.259, 5.341, -1.888], [0.0, 2.67, -1.888], [-1.259, 1.78, -1.888], [2.518, 2.67, -1.888], [0.0, 0.0, -0.629], [-1.259, 4.451, -0.629], [2.518, 3.561, -0.629], [1.259, 0.89, -0.629], [-2.518, 3.561, -0.629], [1.259, 4.451, -0.629], [0.0, 3.561, -0.629], [-1.259, 0.89, -0.629], [1.259, 1.78, 0.629], [0.0, 6.231, 0.629], [-1.259, 1.78, 0.629], [2.518, 2.67, 0.629], [-1.259, 5.341, 0.629], [-2.518, 2.67, 0.629], [1.259, 5.341, 0.629], [0.0, 2.67, 0.629], [2.518, 3.561, 1.888], [1.259, 0.89, 1.888], [0.0, 3.561, 1.888], [-1.259, 0.89, 1.888], [0.0, 0.0, 1.888], [-1.259, 4.451, 1.888], [-2.518, 3.561, 1.888], [1.259, 4.451, 1.888], [-1.259, 1.78, 3.147], [2.518, 2.67, 3.147], [1.259, 5.341, 3.147], [0.0, 2.67, 3.147], [1.259, 1.78, 3.147], [0.0, 6.231, 3.147], [-1.259, 5.341, 3.147], [-2.518, 2.67, 3.147], [-2.514, 3.565, 4.404], [0.001, 3.561, 4.404], [-3.774, 4.456, 4.405], [2.521, 3.56, 4.407], [0.006, 0.001, 4.406], [-1.256, 4.456, 4.409], [1.261, 4.451, 4.408], [3.781, 4.45, 4.403], [0.003, 6.231, 5.664], [-2.516, 2.676, 5.665], [2.518, 2.671, 5.667], [0.002, 2.669, 5.663], [1.262, 1.781, 5.665], [-1.257, 5.344, 5.669], [1.263, 5.344, 5.666], [-1.26, 1.781, 5.663], [0.003, 7.128, 6.919], [2.518, 3.56, 6.926], [-2.516, 3.565, 6.924], [-3.773, 4.456, 6.93], [-0.002, 3.56, 6.923], [-1.259, 4.452, 6.931], [1.26, 4.45, 6.93], [3.774, 4.451, 6.927], [0.001, 6.227, 8.177], [-0.002, 2.661, 8.182], [1.264, 1.79, 8.192], [-1.264, 5.355, 8.186], [1.266, 5.354, 8.189], [-1.267, 1.79, 8.185], [-2.516, 2.664, 8.194], [2.515, 2.661, 8.2], [-2.516, 3.589, 9.395], [2.522, 3.587, 9.399], [0.0, 0.019, 9.412], [-0.001, 3.58, 9.411], [3.769, 4.417, 9.435], [-1.268, 4.418, 9.435], [-3.767, 4.414, 9.442], [1.271, 4.412, 9.439], [0.006, 1.961, 10.847], [0.008, 5.521, 10.846], [-2.49, 4.012, 11.426], [2.546, 4.012, 11.427], [-0.091, 3.828, 12.639], [-0.091, 0.267, 12.639], [1.453, 2.094, 13.079], [1.453, 5.655, 13.079], [-1.219, 5.619, 14.039], [-1.219, 2.058, 14.039], [1.313, 3.849, 14.992], [-3.723, 3.849, 14.992], [-1.121, 3.844, 15.871], [3.914, 3.844, 15.871], [-2.58, 2.066, 16.47], [2.455, 2.066, 16.47], [0.033, 5.624, 17.324], [0.033, 2.064, 17.324], [2.548, 3.843, 18.319], [-2.487, 3.843, 18.319], [-0.065, 3.846, 19.173], [-0.065, 0.286, 19.173], [1.396, 5.624, 19.771], [1.396, 2.064, 19.771], [-1.206, 5.629, 20.651], [-1.206, 2.069, 20.651], [1.3, 3.839, 21.603], [-3.736, 3.838, 21.603]]}, "structure_relaxed_in_r2scan": {"lattice_angstrom": [[5.035, 3.561, 0.0], [-5.035, 3.561, 0.0], [-1.264, -0.0, 32.847]], "species": ["Si", "Si", "Si", "Si", "Ti", "Ti", "Ti", "Ti", "C", "C", "C", "C", "C", "C", "C", "C", "C", "C", "C", "C", "C", "C", "C", "C", "C", "C", "C", "C", "C", "C", "C", "C", "C", "C", "C", "C", "C", "C", "C", "C", "C", "C", "C", "C", "C", "C", "C", "C", "C", "C", "C", "C", "C", "C", "C", "C", "C", "C", "C", "C", "C", "C", "C", "C", "C", "C", "C", "C", "C", "C", "C", "C", "C", "C", "C", "C", "C", "C", "C", "C", "C", "C", "C", "C", "C", "C", "C", "C", "C", "C", "C", "C", "C", "C", "C", "C", "C", "C", "C", "C", "C", "C", "C", "C", "C", "C", "C", "C", "C", "C", "C", "C", "C", "C", "C", "C", "C", "C", "C", "C", "Ti", "Ti", "Ti", "Ti", "Si", "Si", "Si", "Si", "Ti", "Ti", "Ti", "Ti", "Si", "Si", "Si", "Si", "Ti", "Ti", "Ti", "Ti", "Si", "Si", "Si", "Si", "Ti", "Ti", "Ti", "Ti"], "cartesian_positions_angstrom": [[0.191, 0.304, -10.499], [0.191, 3.864, -10.499], [-1.31, 5.59, -10.045], [-1.31, 2.029, -10.045], [1.323, 2.196, -8.932], [1.323, 5.756, -8.932], [3.811, 3.701, -8.201], [-1.224, 3.701, -8.201], [0.025, 2.624, -6.903], [0.025, 6.186, -6.903], [-2.536, 2.634, -6.904], [2.5, 2.635, -6.904], [-1.262, 1.802, -6.896], [-1.261, 5.362, -6.895], [1.262, 1.792, -6.89], [1.261, 5.352, -6.89], [-3.781, 4.436, -5.68], [1.256, 4.437, -5.68], [0.004, 3.567, -5.672], [-2.531, 3.568, -5.672], [0.003, 0.006, -5.671], [3.771, 4.45, -5.654], [-1.265, 4.449, -5.653], [2.504, 3.568, -5.672], [0.001, 6.226, -4.405], [0.001, 2.666, -4.405], [-2.524, 2.667, -4.404], [2.511, 2.666, -4.404], [1.256, 1.779, -4.409], [1.257, 5.34, -4.408], [-1.261, 5.344, -4.399], [-1.261, 1.783, -4.4], [-2.518, 3.561, -3.147], [1.259, 4.451, -3.147], [0.0, 0.0, -3.147], [-1.259, 4.451, -3.147], [0.0, 3.561, -3.147], [-1.259, 0.89, -3.147], [2.518, 3.561, -3.147], [1.259, 0.89, -3.147], [-1.259, 5.341, -1.888], [-2.518, 2.67, -1.888], [1.259, 1.78, -1.888], [0.0, 6.231, -1.888], [1.259, 5.341, -1.888], [0.0, 2.67, -1.888], [-1.259, 1.78, -1.888], [2.518, 2.67, -1.888], [0.0, 0.0, -0.629], [-1.259, 4.451, -0.629], [2.518, 3.561, -0.629], [1.259, 0.89, -0.629], [-2.518, 3.561, -0.629], [1.259, 4.451, -0.629], [0.0, 3.561, -0.629], [-1.259, 0.89, -0.629], [1.259, 1.78, 0.629], [0.0, 6.231, 0.629], [-1.259, 1.78, 0.629], [2.518, 2.67, 0.629], [-1.259, 5.341, 0.629], [-2.518, 2.67, 0.629], [1.259, 5.341, 0.629], [0.0, 2.67, 0.629], [2.518, 3.561, 1.888], [1.259, 0.89, 1.888], [0.0, 3.561, 1.888], [-1.259, 0.89, 1.888], [0.0, 0.0, 1.888], [-1.259, 4.451, 1.888], [-2.518, 3.561, 1.888], [1.259, 4.451, 1.888], [-1.259, 1.78, 3.147], [2.518, 2.67, 3.147], [1.259, 5.341, 3.147], [0.0, 2.67, 3.147], [1.259, 1.78, 3.147], [0.0, 6.231, 3.147], [-1.259, 5.341, 3.147], [-2.518, 2.67, 3.147], [-2.522, 3.565, 4.404], [-0.007, 3.561, 4.403], [-3.78, 4.454, 4.408], [2.512, 3.567, 4.403], [-0.002, 0.003, 4.401], [-1.263, 4.454, 4.407], [1.25, 4.452, 4.407], [3.774, 4.453, 4.407], [-0.005, 6.235, 5.657], [-2.524, 2.672, 5.663], [2.511, 2.672, 5.661], [-0.007, 2.671, 5.659], [1.253, 1.782, 5.668], [-1.265, 5.345, 5.665], [1.253, 5.344, 5.665], [-1.266, 1.782, 5.667], [-0.006, 7.124, 6.914], [2.511, 3.563, 6.922], [-2.522, 3.564, 6.923], [-3.781, 4.449, 6.926], [-0.004, 3.566, 6.912], [-1.266, 4.452, 6.923], [1.256, 4.452, 6.925], [3.768, 4.449, 6.925], [-0.003, 6.23, 8.166], [-0.0, 2.673, 8.165], [1.266, 1.79, 8.191], [-1.27, 5.353, 8.19], [1.268, 5.353, 8.191], [-1.264, 1.792, 8.19], [-2.514, 2.66, 8.196], [2.517, 2.661, 8.196], [-2.514, 3.57, 9.408], [2.521, 3.572, 9.408], [-0.002, 0.022, 9.408], [-0.002, 3.583, 9.409], [3.758, 4.416, 9.419], [-1.278, 4.416, 9.42], [-3.75, 4.405, 9.419], [1.285, 4.406, 9.419], [0.033, 1.922, 10.72], [0.033, 5.483, 10.72], [-2.457, 3.979, 11.447], [2.578, 3.979, 11.447], [-0.056, 3.81, 12.564], [-0.056, 0.249, 12.564], [1.448, 2.085, 13.018], [1.448, 5.645, 13.018], [-1.212, 5.614, 13.917], [-1.212, 2.054, 13.917], [1.301, 3.848, 14.93], [-3.734, 3.848, 14.93], [-1.123, 3.841, 15.757], [3.912, 3.841, 15.757], [-2.563, 2.062, 16.357], [2.473, 2.062, 16.357], [0.055, 5.62, 17.169], [0.055, 2.059, 17.169], [2.573, 3.839, 18.201], [-2.462, 3.839, 18.201], [-0.044, 3.842, 19.013], [-0.044, 0.281, 19.013], [1.394, 5.621, 19.614], [1.394, 2.06, 19.614], [-1.216, 5.628, 20.439], [-1.216, 2.067, 20.439], [1.303, 3.834, 21.454], [-3.733, 3.834, 21.454]]}}], "notes_on_the_results": {"notes": ["the search could add or remove atoms at the chemical potentials given, as if from a reservoir, and the interface energy includes what that gained; had the two crystals been their only source, with pure elements left over, the same cells would give 4.01 J/m², or less if those elements reacted in turn"]}, "run_times": ["structure search with the learned potential PET-MAD, 3 runs (132 to 210 atoms): 543 to 1,408 s each on 16 vCPUs (AMD EPYC, Intel Xeon).", "r²SCAN relaxation in our DFT code (148 atoms): 235 s on 16 vCPUs (Intel Xeon).", "r²SCAN single point in our DFT code (148 atoms): 281 s on 16 vCPUs (AMD EPYC)."]}